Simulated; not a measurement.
{"formula": "LiSrPd", "space_group": "P4/nmm", "property": "plasma frequency and Fermi velocity", "method": {"name": "r²SCAN", "program": "The DFT code and BoltzTraP2 26.3.1", "known_error": "In our tests on 28 metals, its plasma frequencies missed the measured ones by 13% in the median and were mostly too high, most of all in the magnets Fe and FeSn, at 1.7 and 2.6 times the measured."}, "notes": ["BoltzTraP2 interpolated the bands from 147 irreducible k-points. The sums over the Fermi surface are at 300 K, without spin–orbit coupling. The plasma frequency is Drude's, unscreened. All electrons are taken to have one mean free path λ, which isn't calculated. Correlations that make electrons heavier are left out."], "structure": {"origin_choice": 2, "cell": {"a": 4.28, "c": 7.748}, "sites": [["Li", "2a", 0.75, 0.25, 0], ["Sr", "2c", 0.25, 0.25, 0.3326], ["Pd", "2c", 0.25, 0.25, 0.7749]], "relaxed_in": "r²SCAN", "starting_structure": "a calculated one from the Open Quantum Materials Database"}, "values": {"plasma_frequency_eV": 3.85, "rms_fermi_velocity_1e5_m_per_s": 5.98, "resistivity_times_mean_free_path_1e-16_ohm_m2": 20.7, "lowest_plasma_frequency_eV": 3.82, "highest_plasma_frequency_eV": 3.87, "resistivity_times_mean_free_path_along_best_axis_1e-16_ohm_m2": 19.6, "resistivity_times_mean_free_path_along_worst_axis_1e-16_ohm_m2": 21.3}, "ground_state": {"method": "r²SCAN", "program": "dft", "energy_above_hull_meV_per_atom": 0, "magnetic_order": "none"}, "notes_on_the_results": {"notes": ["The plasma frequency is 3.87 eV in the ab plane and 3.82 along c, with a root mean square of 3.85. On their own k-mesh, these sums have 0.38 states per eV and atom at the Fermi level.", "The resistivity times λ is 21.3 × 10⁻¹⁶ Ω m² in the ab plane and 19.6 along c, with a harmonic mean of 20.7."]}, "run_times": {"this_property": ["r²SCAN single point with band energies, 2 runs (6 atoms, 300 k-points): 6 s (bands at 65 k-points) and 9 s (bands at 147 k-points) on 4 vCPUs (AMD EPYC).", "r²SCAN single point with band energies (6 atoms, 300 k-points, bands at 320 k-points): 8 s on 16 vCPUs (Intel Xeon).", "BoltzTraP2, band interpolation and Boltzmann transport, 2 runs (6 atoms, 2 bands): 3 s (65 irreducible k-points) and 3 s (147 irreducible k-points) on 4 vCPUs (AMD EPYC).", "Together these used 3.5 vCPU-minutes."]}}